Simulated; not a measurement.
{"formula": "VO2F", "space_group": "Pbcm", "property": "band gap", "method": {"name": "HSE06, without phonons or spin–orbit coupling, but for the values that name the coupling", "program": "dft"}, "notes": ["Coordinates of k are in the reciprocal axes of the conventional cell."], "structure": {"cell": {"a": 6.943, "b": 5.469, "c": 5.892}, "sites": [["V", "4d", 0.2293, 0.0906, 0.25], ["O", "4c", 0.2892, 0.25, 0], ["O", "4d", 0.0086, 0.0244, 0.25], ["F", "4d", 0.3527, 0.8144, 0.25]], "relaxed_in": "r²SCAN+rVV10", "starting_structure": "a calculated one from the Alexandria database"}, "values": {"band_gap_eV": 4.38, "gap_type": "indirect, but nearly direct", "valence_top_at": "Γ", "conduction_bottom_at": "zone-boundary point k = (0.5, 0, 0)", "least_direct_gap_eV": 4.39, "least_direct_gap_at": "Γ", "band_gap_with_spin_orbit_eV": 4.38}, "ground_state": {"method": "r²SCAN+rVV10", "program": "dft", "energy_above_hull_meV_per_atom": 44, "band_gap_eV": 3.14, "magnetic_order": "none"}, "notes_on_the_results": {"notes": ["Spin–orbit coupling doesn't change the gap in r²SCAN on this structure, and so is taken not to change HSE06's.", "The remaining notes are on the crystal's structure and ground state.", "The crystal's relaxation began in space group P2_1/c with 16 atoms in the primitive cell, and ended within 0.03 Å of the higher symmetry of space group Pbcm.", "Another structure of this formula, one from the Materials Project in space group Cc, lies 43 meV per atom below the crystal."], "on_the_method": {"known_error": "In our tests on 35 oxides of early transition metals to which it gave over 4 eV, HSE06's gap was always wider than the measured one, mostly an edge of absorption, by 1.0 eV on average."}}, "run_times": {"this_property": ["HSE06 single point with band energies (16 atoms, 36 k-points, bands at 6 k-points): 19 s on 16 vCPUs (Intel Xeon).", "r²SCAN single point, 2 runs (16 atoms): 14 s (48 k-points) and 26 s (160 k-points) on 4 vCPUs (Intel Xeon).", "r²SCAN single point with band energies (16 atoms, 48 k-points, bands at 72 k-points): 8 s on 16 vCPUs (Intel Xeon).", "r²SCAN single point with band energies (16 atoms, 48 k-points, bands at 8 k-points): 16 s on 4 vCPUs (Intel Xeon).", "r²SCAN+SOC single point with band energies (16 atoms, 48 k-points, with a search for the band edges over many further k-points): 11 s on 16 vCPUs (Intel Xeon).", "Together these used 14 vCPU-minutes.", "Of these, the runs added for a study of the band edges with spin–orbit coupling (methods run: r²SCAN, r²SCAN+SOC) used 8.8 vCPU-minutes.", "A calculation may also rest on runs that weren't added for it."]}}